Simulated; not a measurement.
{"formula": "Li2ZnSnSe4", "space_group": "Pc", "property": "an insulator's optical gap, which is its quasiparticle gap less the exciton's binding", "method": {"name": "G₀W₀ with the Wannier–Mott model, starting from the crystal as relaxed in r²SCAN", "program": "dft", "as_run": ["Optical gap by G₀W₀, with the Wannier–Mott model in place of the Bethe–Salpeter equation, in the DFT code, from r²SCAN's states on its structure from r²SCAN. Spin–orbit coupling, phonons and the ions' screening are left out."], "by_quantity": ["optical gap: G₀W₀ and the Wannier–Mott model, for the lowest exciton, which may be dark or indirect; with the binding by the Wannier–Mott model"], "in_general": "The lowest singlet exciton's binding energy is taken off G₀W₀'s gap from r²SCAN, which copper can make 1 eV too low. Spin–orbit coupling, phonons and the ions' screening are left out. The result missed 45 measured optical gaps above 3 eV by 0.4 eV on average, against HSE06's 0.8. It was 0.3 eV too high in d⁰ and f⁰ oxides under 5 eV, probably partly because our basis is incomplete, and averaged 0.3 too low above 5 eV. The DFT code calculates the quasiparticle levels and solves the equation. Our own scripts extrapolate both in k-points and basis, subtract the binding from the gap, and use the Wannier–Mott formula for an exciton that is too wide.", "caveats": ["No parameter was fitted to measurement, but r²SCAN is G₀W₀'s usual start here because it came nearest to measured gaps in tests, which may have included this crystal."]}, "notes": ["Optical gap by G₀W₀, with the Wannier–Mott model in place of the Bethe–Salpeter equation, in the DFT code, from r²SCAN's states on its structure from r²SCAN. Spin–orbit coupling, phonons and the ions' screening are left out."], "caution": "Some of these results are doubtful; see the notes after them.", "values": {"optical_gap_by_G₀W₀_and_the_Wannier–Mott_model_in_eV": "3.01 (with the binding by the Wannier–Mott model)", "energy_of_the_lowest_direct_exciton_by_G₀W₀_and_the_Wannier–Mott_model_in_eV": 3.01, "excess_of_the_least_direct_gap_over_the_band_gap_by_G₀W₀_before_the_exciton_in_eV": 0, "binding_energy_of_the_exciton_that_the_optical_gap_counts_in_eV": "0.1 (by the Wannier–Mott model)", "band_gap_by_G₀W₀_before_the_exciton_in_eV": 3.11, "is_found_to_have_a_dark_or_weak_lowest_exciton_with_no_bright_line_within_0.4_eV_(counted_as_no_if_its_brightness_isn't_calculated)": false}, "structure": {"cell": {"a": 6.732, "b": 7.068, "c": 10.738, "beta": 128.78}, "sites": [["Li", "2a", 0, 0.1598, 0], ["Li", "2a", 0.2534, 0.335, 0.755], ["Zn", "2a", 0.7475, 0.3249, 0.2509], ["Sn", "2a", 0.4995, 0.1729, 0.5028], ["Se", "2a", 0.1166, 0.1822, 0.4982], ["Se", "2a", 0.382, 0.3277, 0.2515], ["Se", "2a", 0.6275, 0.1673, 0.0086], ["Se", "2a", 0.8689, 0.3455, 0.7507]], "relaxed_in": "r²SCAN", "starting_structure": "a measured one from the Crystallography Open Database"}, "notes_on_the_results": {"notes": ["Band gap by G₀W₀: 3.11 eV, direct, at Γ.", "The exciton is too wide for the equation's k-meshes, so its binding there isn't settled. The Wannier–Mott model stands in, with r²SCAN's masses and an electronic permittivity of 5.39 by perturbation theory. It gives a binding energy of 0.10 eV. The exciton's brightness isn't calculated.", "Optical gap: 3.01 eV, with a numerical error of about 0.08 eV.", "Spin–orbit coupling narrows r²SCAN's gap by 0.10 eV, which isn't included."], "on_the_method": {"caveats": ["The exciton is too wide for the equation's k-meshes, so its binding there isn't settled. The Wannier–Mott model stands in, with r²SCAN's masses and an electronic permittivity of 5.39 by perturbation theory. It gives a binding energy of 0.10 eV."], "uncertainty_of_the_calculation": {"optical gap": "0.08 eV"}}}, "run_times": {"this_calculation": ["G₀W₀@r²SCAN quasiparticle energies with their ground state, 3 runs (16 atoms): from 20 s (2 k-points, 2,029 bands, 165 eV screening cutoff) to 56 s (16 k-points, 1,000 bands, 100 eV screening cutoff) on 16 vCPUs (AMD EPYC), summing to 1.7 min.", "G₀W₀@r²SCAN quasiparticle energies with their ground state, 2 runs (16 atoms, 2 k-points): 12 s (1,000 bands, 100 eV screening cutoff) and 21 s (1,085 bands, 105 eV screening cutoff) on 4 vCPUs (AMD EPYC).", "G₀W₀@r²SCAN quasiparticle energies with their ground state (16 atoms, 2 k-points, 3,904 bands, 260 eV screening cutoff): 26 s on 60 vCPUs (AMD EPYC).", "r²SCAN single point with band energies (16 atoms, 36 k-points, bands at 3 k-points): 34 s on 4 vCPUs (Intel Xeon).", "r²SCAN single point with band energies, 2 runs (16 atoms, 96 k-points): 17 s (bands at 14 k-points) and 19 s (bands at 53 k-points) on 16 vCPUs (AMD EPYC).", "r²SCAN DFPT permittivity and Born charges with their ground state (16 atoms, 60 k-points, 576-point k-mesh for the field's response in a reduced basis): 18 min on 16 vCPUs (Intel Xeon).", "BSE@r²SCAN singlet and triplet excitons with their ground state and RPA screening, 4 runs (16 atoms, 9 valence and 2 conduction bands, 320 empty bands in the screening, 50 eV screening cutoff): from 51 s (18 k-points) to 7.3 min (54 k-points) on 16 vCPUs (AMD EPYC), summing to 11 min.", "r²SCAN+SOC single point with band energies (16 atoms, 36 k-points, with a search for the band edges over many further k-points): 34 s on 16 vCPUs (AMD EPYC).", "Together these used 8.8 vCPU-hours."]}}